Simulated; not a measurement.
{"formula": "FeAsS", "space_group": "P2_1/c", "property": "point defect", "of": {"defect": "Cl on S's site"}, "method": {"name": "r²SCAN supercell at one k-point, searched from several starting structures in PBEsol, corrected for its size, and set against HSE06's band edges", "program": "VASP 6.6.1, with our DFT code for the band edges and the permittivity, and pydefect 0.10.1 for the correction"}, "notes": ["Charges from +1 to −1 were calculated, in a supercell of 72 atoms whose images lie 10.7 Å apart. There, at one mean-value k-point, away from Γ, VASP relaxed ten defect structures with PBEsol, and then, with r²SCAN, the best at each charge that the defect held. A relaxation stops, often at its first step in the second functional, once it is predicted to gain under 4 meV more in the first or 8 meV in the second, and that gain is counted. One that runs out of steps may have up to 50 meV left. The size correction (after Kumagai and Oba) uses a static permittivity of 29 to 33 by axis.", "Cl₂ is taken as no richer than at 1000 K and 1 bar, and all else is at 0 K.", "Only the nearest neighbours are listed, so longer bonds may be left out. HSE06 may make the gap of a non-magnetic compound of Fe far too wide, as it does pyrite's by over 1 eV, so levels may lie nearer one edge or both than is given. The edges' error also passes into the formation energies of charged states, and of those with a shallow or localised carrier."], "values": {"host_band_gap_eV": 1.28, "stable_charges": [1, 0], "transition_levels": [{"charges": "+1/0", "above_valence_band_eV": 0.68, "below_conduction_band_eV": 0.6}], "formation_energy_with_fermi_level_at_valence_band_top_eV": {"+1": 1.08, "0": 1.76, "-1": 3.05}, "formation_energy_with_fermi_level_in_mid_gap_eV": 1.73, "growth_for_these_energies": {"favours_the_defect": "most", "chemical_potentials_from_elements_at_0_K_eV": {"Cl": -1.45, "S": -0.7}, "in_equilibrium_with": ["elemental As", "solid FeS from the Materials Project", "solid FeAs₂ from the Materials Project", "solid FeCl₂ from the Materials Project"]}, "unpaired_electrons": {"+1": 0, "0": 1}, "capture_of_a_carrier": {"charge_before": 0, "captures": "hole", "zero_phonon_line_eV": 0.68, "relaxation_energy_eV": 0.15, "mean_phonon_energy_meV": 37, "huang_rhys_factor": 4.2, "classical_barrier_to_nonradiative_capture_eV": 0.45, "emission_peak_if_radiative_eV": 0.52, "emission_width_at_300_K_eV": 0.23}}, "structure": {"cell": {"a": 5.697, "b": 5.643, "c": 5.714, "beta": 111.72}, "sites": [["Fe", "4e", 0.2126, 0.0087, 0.2038], ["As", "4e", 0.3527, 0.6304, 0.1288], ["S", "4e", 0.1523, 0.1304, 0.8225]], "relaxed_in": "r²SCAN", "starting_structure": "a measured one from the Crystallography Open Database"}, "ground_state": {"method": "r²SCAN", "program": "our DFT code", "energy_above_hull_meV_per_atom": 5, "magnetic_order": "none"}, "notes_on_the_results": {"notes": ["Aligned by the mean electrostatic potential, HSE06's valence-band top lies 0.34 eV below r²SCAN's, and its conduction-band bottom 0.13 eV above r²SCAN's, whose gap is 0.81 eV with the supercell's settings. Unless it is said below, a deep level stays put while those edges move, so its depth changes by that edge's shift.", "No negative state was found to be stable in the gap (though −1 misses by under 0.01 eV).", "At a charge of +1, it has 3 Fe at 2.19 to 2.24 Å and 1 As at 2.56 Å, where S had 3 Fe at 2.17 to 2.21 Å and 1 As at 2.37 Å. At a charge of 0, with one unpaired electron and 63% of the atoms' spin on two Fe, it has 3 Fe at 2.26 Å and 1 As at 2.54 Å, where S had 3 Fe at 2.17 to 2.21 Å and 1 As at 2.37 Å.", "These energies put the crystal 5 meV per atom above its competing phases of other formulas, which is within the functional's error, so it is taken as level with them, which narrows the chemical potentials' range or fixes them.", "At a charge of 0 the defect can capture a hole from the valence-band top, which frees 0.68 eV. The atoms then move, by 1.1 amu^½ Å in mass-weighted distance, and give 0.15 eV to phonons, so the emission peaks at 0.52 eV. Of that relaxation, 0.02 eV is the correction for the cell's size, mostly for the ions' polarisation beyond it. The motion and its forces are only those within the cell. By the forces that set off that motion, the phonons' mean energy is 37 meV, and so the Huang–Rhys factor is 4.2. That makes the band 0.18 eV wide at half its height in the cold, and 0.23 eV at 300 K. The two states' parabolas cross 0.45 eV up, which is the classical barrier to capture without light. Any error in HSE06's gap passes into these energies. Stiff modes rule the phonons' mean energy, so the Huang–Rhys factor is a lower bound. In our tests in GaN, this method's emission peaks were 0.15 to 0.9 eV too low.", "The remaining notes are on the crystal's structure and ground state.", "At its size, the gap in r²SCAN is typically 20 to 40% too narrow, by our tests, and can be under half the real one."], "on_the_method": {"known_error": "Twenty donors' levels were 0.15 eV from measured ones on average, but the seven deeper than 0.1 eV were 0.4 off and the worst 1.4; formation energies were 0.5 eV off for Schottky and Frenkel pairs, nearly all in halides, and a like calculation of neutral oxygen vacancies was 0.8 eV off."}}, "run_times": {"this_property": ["Our DFT code, r²SCAN single point (12 atoms, 48 k-points): 8 s on 4 vCPUs (AMD EPYC).", "Our DFT code, HSE06 single point with band energies (12 atoms, 96 k-points, bands at 7 k-points): 3.3 min on 16 vCPUs (AMD EPYC).", "Our DFT code, HSE06 single point (12 atoms, 96 k-points): 1.8 min on 16 vCPUs (AMD EPYC).", "Our DFT code, r²SCAN single point with band energies (12 atoms, 5×5×5 k-mesh, bands at 4 k-points): 16 s on 4 vCPUs (AMD EPYC).", "Our DFT code, r²SCAN DFPT Γ-point phonons, permittivity and Born charges with their ground state (12 atoms, 150 k-points, further k-points of its own for the field's response): 57 s on 16 vCPUs (AMD EPYC).", "pydefect, finite-size charge corrections, 12 runs: 2 to 3 s each on 4 vCPUs (AMD EPYC), summing to 32 s.", "Its runs, timed or not, include those on the perfect crystal, and any on an element, but not those behind its hull of competing phases."]}}